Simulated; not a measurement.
{"formula": "K3MoO4", "space_group": "Pmn2_1", "property": "relaxed structure and formation energy", "method": {"name": "r²SCAN+U (U = 2.7 eV on Mo)", "program": "dft", "known_error": "On oxides and halides with a U in our tests, it missed measured formation enthalpies by 0.03 eV per atom and volumes by 1% on average. Its competing phases and elements may have used any of our builds. Put on one zero, their energies agreed within 0.13 meV per atom in nine of ten, but about one magnetic run in fifty ended in another state."}, "notes": ["The hull is built from a list of measured and predicted phases of these elements, in the same method. Most of those were relaxed by a learned potential and then loosely by DFT, which in a few left the potential's cell as it was.", "The energies of the metals with a U, and of O₂, F₂ and Cl₂, each have a shift that is fitted to measured formation enthalpies.", "A label such as K1 counts that element's sites, in the structure's order.", "The formation energy is relative to bcc K, Mo's fitted energy and O₂'s fitted energy.", "The gap in r²SCAN+U may be too narrow, but a U on Mo or W can also open a gap in a crystal that is really a metal.", "r²SCAN+U can choose the wrong magnetic order, or give one to a crystal that really has none.", "A U can give moments to a compound with one d electron that really has none, as it does the metal SrVO₃, and VO₂, whose ions really pair."], "caution": "Some of these results are doubtful; see the notes after them.", "values": {"formation_energy_eV_per_atom": -1.947, "energy_above_hull_meV_per_atom": 33, "band_gap_eV": 1.16, "gap_is_direct": false, "least_direct_gap_eV": 1.43, "density_g_per_cm3": 2.74, "volume_Å3_per_atom": 21.04, "magnetic_order": "ferromagnetic", "kind_of_order_is_decided_in_this_method": false, "net_moment_μB_per_formula_unit": 1.0, "dimensions_of_bonding": 3, "is_polar": true, "nearest_neighbours_Å": {"Mo–O": 1.83, "K–O": 2.53}, "neighbours": {"K1": "5 O (4 at 2.67 to 2.73 and 1 at 3.41 Å) [distorted KO₅ trigonal bipyramid]", "K2": "4 O at 2.53 to 2.69 Å [KO₄ tetrahedron, angles 102 to 118°; 1 more O at 3.46 Å]", "Mo": "4 O (1 at 1.83 and 3 at 1.84 Å) [MoO₄ tetrahedron, angles 102 to 126°]", "O1": "1 Mo at 1.84 Å and 4 K (2 at 2.63, 1 at 2.67 and 1 at 3.41 Å)", "O2": "1 Mo at 1.83 Å and 3 K (2 at 2.53 and 1 at 2.68 Å)", "O3": "1 Mo at 1.84 Å and 3 K (1 at 2.67, 1 at 2.69 and 1 at 2.73 Å)"}, "shortest_distances_of_other_pairs_Å": {"K–Mo": 3.54, "K–K": 3.74}, "lowest_mixture_of_other_formulas": [{"formula": "K4MoO5", "space_group": "P-1", "share_of_atoms": 0.833, "formation_energy_eV_per_atom": -1.992, "structure_is_from": "the Materials Project"}, {"formula": "K2MoO4", "space_group": "C2/m", "share_of_atoms": 0.146, "formation_energy_eV_per_atom": -2.199, "structure_is_from": "the Materials Project"}, {"formula": "Mo", "share_of_atoms": 0.021}], "energy_above_that_mixture_meV_per_atom": 33}, "structure": {"cell": {"a": 8.412, "b": 6.649, "c": 6.018}, "sites": [["K", "2a", 0, 0.1473, 0], ["K", "4b", 0.2395, 0.3258, 0.4846], ["Mo", "2a", 0, 0.8204, 0.4652], ["O", "2a", 0, 0.0827, 0.5629], ["O", "2a", 0, 0.7735, 0.1652], ["O", "4b", 0.1947, 0.719, 0.5492]], "relaxed_in": "r²SCAN+U (U = 2.7 eV on Mo)", "before_relaxation": {"source": "a calculated one from the Alexandria database", "space_group": "Pmn2_1", "cell": {"a": 8.325, "b": 6.84, "c": 6.264}, "sites": [["K", "2a", 0, 0.142, 0], ["K", "4b", 0.2414, 0.3265, 0.4897], ["Mo", "2a", 0, 0.8207, 0.4771], ["O", "2a", 0, 0.0808, 0.5739], ["O", "2a", 0, 0.7854, 0.1807], ["O", "4b", 0.1956, 0.7108, 0.5658]]}}, "notes_on_the_results": {"notes": ["DFT reaches this structure both by itself and after a learned potential has taken the relaxation's first steps. No distortion of lower symmetry was looked for, except any that an order of spins or orbitals brings, so the crystal may be unstable against one.", "Another state ties with parallel spins, which are shown by convention.", "The lowest orders that were compared lie within 1 meV per magnetic atom of each other, so in this method the crystal would order only below about 10 K, if at all, unless other pairs of spins couple more strongly.", "Another structure of this formula, one built by analogy in space group I-42m, lies 6 meV per atom above the crystal.", "The lowest calculated mixture of competing phases rests on the fitted energy of Mo, with which that metal's compounds are usually off by 0.1 eV for each of its atoms, and seldom by over 0.3. Alloys and other metal-rich compounds of Mo are left out in r²SCAN+U, and one of them might lower the mixture.", "The magnetic order is undecided, since the lowest states are too close to rank with confidence.", "The gap depends on the order: in r²SCAN+U and on the same k-points, another state, with opposed spins and no net moment, has a gap that is 0.13 eV wider.", "Occupations of the d shells' natural orbitals, out of 1 for each spin, with U = 2.7 eV on Mo: Mo, majority 0.94, 0.40, 0.38, 0.36 × 2 and minority 0.38, 0.35 × 3, 0.28.", "The electrons with a U may settle in several states, and this is the lowest that a search found in this cell.", "The band gap runs from the top of the valence bands at a point near k = (0.42, 0, 0) in the majority spin to the bottom of the conduction bands at Γ in the other. The least direct gap within one spin lies at Γ. Here k is in the reciprocal axes of the conventional cell."]}, "run_times": {"relaxation_and_ground_state": ["The learned potential PET-MAD, first guess at the structure, which DFT may not use (16 atoms): 14 s on 4 vCPUs (AMD EPYC).", "r²SCAN+U single point, 11 runs (16 atoms): from 12 s (24 k-points, light settings) to 43 s (36 k-points, spin-polarised) on 4 vCPUs (Intel Xeon), summing to 5.7 min.", "r²SCAN+U single point, 7 runs (32 atoms, spin-polarised): from 14 s (12 k-points, light settings) to 43 s (54 k-points) on 16 vCPUs (Intel Xeon), summing to 2.4 min.", "r²SCAN+U search for the lowest filling of the orbitals, 3 runs (16 atoms, 8 k-points, spin-polarised, light settings): 26 s to 4.5 min each on 4 vCPUs (Intel Xeon), summing to 7.8 min.", "r²SCAN+U relaxation, 5 runs (16 atoms, spin-polarised): from 22 s (24 k-points, 7 steps) to 58 s (72 k-points, 8 steps) on 16 vCPUs (Intel Xeon), summing to 3.9 min.", "r²SCAN+U single point with band energies, 3 runs (16 atoms, 108 k-points, spin-polarised): from 24 s (bands at 10 k-points) to 34 s (bands at 75 k-points) on 16 vCPUs, summing to 86 s.", "Together these used 3.0 vCPU-hours."]}}